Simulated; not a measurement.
{"formula": "BiAsSe3", "space_group": "R3m", "property": "point defect", "of": {"defect": "Se vacancy", "site": ["Se", "3a", 0, 0, 0.8237]}, "method": {"name": "r²SCAN+rVV10 supercell at one k-point, searched from several starting structures in PBEsol, corrected for its size, and set against HSE06's band edges", "program": "VASP 6.6.1, with our DFT code for the band edges and the permittivity, and pydefect 0.10.1 for the correction", "known_error": "Seven anion vacancies' levels were 0.6 eV from measured ones on average; formation energies were 0.5 eV off for Schottky and Frenkel pairs, nearly all in halides, and a like calculation of neutral oxygen vacancies was 0.8 eV off."}, "notes": ["The remaining notes are on the crystal's structure and ground state.", "The ground state's two gaps alone don't show whether spin–orbit coupling has inverted the bands.", "Without spin–orbit coupling, the gap in r²SCAN+rVV10 of a compound of Pb, Bi or Po can be far wider than the real one, as it is in PbTe and Bi₂Te₃.", "With spin–orbit coupling a gap in r²SCAN+rVV10 is usually too narrow, unless the bands are inverted, so it needn't be nearer the real one than the gap without."], "caution": "Some of these results are doubtful; see the notes after them.", "values": {"host_band_gap_eV": 0.77, "stable_charges": [2, 0], "further_charges_may_be_stable": true, "transition_levels": [{"charges": "+2/0", "above_valence_band_eV": 0.71, "below_conduction_band_eV": 0.06}], "formation_energy_with_fermi_level_at_valence_band_top_eV": {"+2": -0.74, "0": 0.68}, "formation_energy_with_fermi_level_in_mid_gap_eV": 0.03, "growth_for_these_energies": {"favours_the_defect": "most", "chemical_potentials_from_elements_at_0_K_eV": {"Se": -0.23}, "in_equilibrium_with": ["the phases into which the crystal would decompose, in its place", "elemental As", "solid As₂Se₃ from the Materials Project"]}, "opposite_growth": {"chemical_potentials_from_elements_at_0_K_eV": {"Se": 0.0}, "in_equilibrium_with": ["the phases into which the crystal would decompose, in its place", "elemental Se"], "adds_to_formation_energy_eV": 0.23}}, "structure": {"cell": {"a": 3.954, "c": 28.77}, "sites": [["Bi", "3a", 0, 0, 0], ["As", "3a", 0, 0, 0.2044], ["Se", "3a", 0, 0, 0.3912], ["Se", "3a", 0, 0, 0.5966], ["Se", "3a", 0, 0, 0.8237]], "relaxed_in": "r²SCAN+rVV10", "starting_structure": "a calculated one, made by putting other elements into a structure from the Materials Project or the Crystallography Open Database and relaxing it with the learned potential PET-OMat"}, "ground_state": {"method": "r²SCAN+rVV10", "program": "our DFT code", "energy_above_hull_meV_per_atom": 53, "magnetic_order": "none"}, "notes_on_the_results": {"notes": ["Charges from +2 to 0 were calculated, in a supercell of 50 atoms whose images lie 10.5 Å apart. There, at one mean-value k-point, away from Γ, VASP relaxed nine defect structures with PBEsol, and then, with r²SCAN+rVV10, the best at each charge that the defect held. A relaxation stops, often at its first step in the second functional, once it is predicted to gain under 4 meV more in the first or 8 meV in the second, and that gain is counted. One that runs out of steps may have up to 50 meV left. The size correction (after Kumagai and Oba) uses a static permittivity of 17 to over 200 by axis. Of three sites it is on the one that is lowest at a charge of +2, by 0.54 and 0.75 eV in PBEsol. Its other charges were started only there, and on another site its levels may differ.", "Aligned by the mean electrostatic potential, HSE06's valence-band top lies 0.11 eV below r²SCAN+rVV10's, and its conduction-band bottom 0.08 eV above r²SCAN+rVV10's, whose gap is 0.58 eV with the supercell's settings. These values leave out spin–orbit coupling, which narrows the ground state's gap by 0.27 eV. Unless it is said below, a deep level stays put while those edges move, so its depth changes by that edge's shift.", "The level (+2/0) takes more than one electron at once, but there the charge +1 lies 0.05 eV higher by a hydrogen-like estimate, so near that a negative U isn't shown.", "At a charge of +2, its 3 nearest As (at first 2.66 Å away) move about 0.35 Å outwards. At a charge of 0, its 3 nearest As (at first 2.66 Å away) move by up to 0.4 Å outwards and 0.4 Å inwards.", "These energies put the crystal 53 meV per atom above its competing phases of other formulas, so it is taken as level with them, which narrows the chemical potentials' range or fixes them.", "No run was made at a negative charge, since the search stops where PBEsol shows no level of the defect's own for more electrons, so such a state isn't ruled out.", "With the Fermi level less than 0.37 eV above the valence-band top its energy is below zero, so it would form until it had pushed the Fermi level back. No growth is in equilibrium with so unstable a crystal. Its own atoms' chemical potentials are on average 0.05 eV higher than those that are used, and one element's may be many times that, which would shift the formation energies, but not the levels."]}, "run_times": {"this_property": ["Our DFT code, r²SCAN single point (5 atoms, 100 k-points): 7 s on 4 vCPUs (Intel Xeon Platinum 8259CL).", "Our DFT code, r²SCAN single point (5 atoms, 392 k-points): 14 s on 4 vCPUs (AMD EPYC).", "Our DFT code, r²SCAN single point with band energies, 3 runs (5 atoms): from 8 s (169 k-points, bands at 4 k-points) to 18 s (242 k-points, bands at 104 k-points) on 4 vCPUs (AMD EPYC), summing to 37 s.", "Our DFT code, HSE06 single point with band energies (5 atoms, 121 k-points, bands at 4 k-points): 78 s on 16 vCPUs (AMD EPYC).", "Our DFT code, r²SCAN DFPT Γ-point phonons, permittivity and Born charges with their ground state (5 atoms, 392 k-points, 2,646-point k-mesh for the density and further k-points of its own for the field's response): 68 s on 16 vCPUs (AMD EPYC).", "Our DFT code, r²SCAN DFPT Γ-point phonons with their ground state (5 atoms, 1,350 k-points): 71 s on 16 vCPUs (AMD EPYC).", "pydefect, finite-size charge corrections, 7 runs: 2 to 4 s each on 4 vCPUs (Intel Xeon), summing to 18 s.", "Its runs, timed or not, include those on the perfect crystal, and any on an element, but not those behind its hull of competing phases."]}}